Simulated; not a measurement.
{"formula": "PbSeO4", "space_group": "P2_1/c", "property": "band gap", "method": {"name": "HSE06, without phonons or spin–orbit coupling, but for the values that name the coupling", "program": "dft", "known_error": "In our tests on 56 compounds of Tl, Pb or Bi, HSE06 without spin–orbit coupling missed the measured gap by 0.5 eV on average, and was usually too wide."}, "notes": ["The change that spin–orbit coupling makes to the gap is from HSE06 made self-consistent with it.", "In our tests on 16 gaps under 4 eV, HSE06 with the coupling was 0.2 eV narrower than measured on average, and it can be 1 eV narrower in an ionic crystal.", "Coordinates of k are in the reciprocal axes of the conventional cell."], "structure": {"cell": {"a": 6.972, "b": 7.429, "c": 8.79, "beta": 127.31}, "sites": [["Pb", "4e", 0.1887, 0.1474, 0.285], ["Se", "4e", 0.3147, 0.6639, 0.1957], ["O", "4e", 0.136, 0.6582, 0.6193], ["O", "4e", 0.1883, 0.5039, 0.2359], ["O", "4e", 0.3462, 0.609, 0.0285], ["O", "4e", 0.4063, 0.207, 0.1178]], "relaxed_in": "r²SCAN", "starting_structure": "a measured one from the Crystallography Open Database"}, "values": {"band_gap_eV": 5.01, "gap_type": "indirect", "valence_top_at": "zone-boundary point k = (0.5, 0, 0)", "conduction_bottom_at": "zone-boundary point k = (0.5, 0.5, 0)", "least_direct_gap_eV": 5.09, "least_direct_gap_at": "zone-boundary point k = (0.5, 0.5, 0)", "band_gap_with_spin_orbit_eV": 4.74, "least_direct_gap_with_spin_orbit_eV": 4.81}, "measured": ["Measured: band gap 4.3 eV (powder, diffuse reflectance)."], "ground_state": {"method": "r²SCAN", "program": "dft", "energy_above_hull_meV_per_atom": 0, "band_gap_eV": 4.07, "band_gap_with_spin_orbit_eV": 3.82, "magnetic_order": "none"}, "run_times": {"this_property": ["HSE06 single point with band energies, 2 runs (24 atoms): 24 s (12 k-points, bands at 3 k-points) and 51 s (20 k-points, bands at 6 k-points) on 16 vCPUs.", "HSE06+SOC single point with band energies (24 atoms, 12 k-points, bands at 3 k-points): 3.1 min on 32 vCPUs (Intel Xeon).", "Together these used 2.0 vCPU-hours."]}}